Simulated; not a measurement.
{"formula": "NiPuCl6", "space_group": "C2/m", "property": "band gap", "method": {"name": "HSE06, without phonons or spin–orbit coupling", "program": "dft", "known_error": "We have no test on such magnets, and in our tests on four magnetic dioxides of actinides HSE06 missed the measured gap by 0.3 eV on average."}, "notes": ["Whether the gap is direct is judged in the zone of the magnetic cell, which is twice as large as the crystal's primitive cell and folds its bands.", "Spin–orbit coupling, which is left out, splits a partly filled f shell, and may change this gap markedly.", "The remaining notes are on the crystal's structure and ground state.", "A partly filled 5f shell has several states in r²SCAN, and a calculation can end in one that is up to 0.1 eV per atom above the lowest, with another gap and another ranking of the magnetic orders.", "r²SCAN puts the filled 5f levels of plutonium too high and the empty ones too low, so the real gap may be much wider than r²SCAN's, as it was by 1.5 to 2 eV in our tests of three dioxides.", "r²SCAN+U+rVV10 can choose the wrong magnetic order, or give one to a crystal that really has none."], "caution": "The crystal's structure or ground state is in some doubt; see the notes after the results.", "structure": {"cell": {"a": 6.253, "b": 10.775, "c": 6.211, "beta": 107.36}, "sites": [["Ni", "2a", 0, 0, 0], ["Pu", "2d", 0, 0.5, 0.5], ["Cl", "4i", 0.2475, 0, 0.761], ["Cl", "8j", 0.2261, 0.1571, 0.2343]], "relaxed_in": "r²SCAN+U+rVV10 (U = 2.4 eV on Ni)", "starting_structure": "a calculated one from the Alexandria database"}, "values": {"band_gap_eV": 2.5, "gap_type": "direct", "least_direct_gap_eV": 2.5, "band_gap_with_spin_orbit_eV": null, "sizes_of_the_largest_moments_within_atomic_spheres_μB": {"Pu": 3.92, "Ni": 1.69}}, "ground_state": {"method": "r²SCAN+U+rVV10", "program": "dft", "energy_above_hull_meV_per_atom": 66, "band_gap_eV": 1.08, "band_gap_with_spin_orbit_eV": 1.11, "magnetic_order": "antiferromagnetic"}, "notes_on_the_results": {"notes": ["HSE06 with spin–orbit coupling isn't set up here for magnets. The change that the coupling makes in r²SCAN+U+rVV10 would leave a gap of 2.53 eV, but what it does to this partly filled shell there needn't hold in HSE06.", "The remaining notes are on the crystal's structure and ground state.", "The ground state's moments on plutonium are the spins alone, without the orbital moments that spin–orbit coupling brings. The real moments on plutonium, and their order, may be quite different, or they may vanish."]}, "run_times": {"this_property": ["HSE06 single point with band energies, with its SCF unconverged (16 atoms, 24 k-points, bands at 3 k-points, spin-polarised): 2.1 min on 16 vCPUs (Intel Xeon).", "HSE06 single point with band energies, 2 runs (16 atoms, 24 k-points, bands at 3 k-points, spin-polarised): 17 to 18 min each on 16 vCPUs (Intel Xeon).", "PBEsol+U single point, 2 runs (16 atoms, 9 k-points, spin-polarised): 49 to 68 s each on 4 vCPUs (Intel Xeon).", "PBEsol+U search for the lowest filling of the orbitals (16 atoms, 9 k-points, spin-polarised, light settings): 4.1 min on 4 vCPUs (Intel Xeon).", "Together these used 10 vCPU-hours."]}}